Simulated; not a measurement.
{"formula": "Sr2GaPaO6", "space_group": "P2_1/c", "property": "refractive index and optical absorption", "method": {"name": "r²SCAN by independent particles, moved to HSE06's gap, without excitons, local fields, phonons or spin–orbit coupling", "program": "dft", "known_error": "In our tests on 54 crystals with direct gaps over 1.2 eV, it missed the refractive index measured below the gap by 3% on average, while Abbe numbers were about a quarter too high, and absorption near the edge was often only half the measured."}, "notes": ["If p, d or f levels of Pa form a band edge, spin–orbit coupling mixes them, which can brighten a weak or forbidden transition, though not one that parity forbids, and can shrink the spread between polarisations. r²SCAN misplaces the f levels of Pa, so the transitions from or to them are unreliable.", "The onsets share the error of HSE06's gap. In our three tests on gaps that end in an empty f level, HSE06 without spin–orbit coupling lay 0 to 1.1 eV above the measured optical gap.", "Coordinates of k are in the reciprocal axes of the conventional cell.", "The remaining notes are on the crystal's structure and ground state.", "Few compounds of Pa have been made, so a missing competing phase is likelier than usual.", "Where empty 5f levels set the gap, that in r²SCAN can be far narrower than a hybrid functional's, and we haven't tested it against measurement.", "With spin–orbit coupling a gap in r²SCAN is usually too narrow, so it needn't be nearer the real one than the gap without."], "caution": "Some of these results are doubtful; see the notes after them.", "values": {"refractive_index_at_long_wavelengths": 1.93, "electronic_permittivity": 3.73, "refractive_index_at_589_nm": 1.96, "refractive_index_at_589_nm_by_polarisation": {"at 14° from c": 1.96, "along b": 1.96, "at 21° from a": 1.97}, "birefringence_at_long_wavelengths": 0.011, "birefringence_at_589_nm": 0.012, "abbe_number": 47, "onset_of_direct_absorption_at_1_per_μm_eV": 5.99, "onset_above_band_gap_eV": 0.79, "onset_of_direct_absorption_at_10_per_μm_eV": 6.2, "direct_absorption_at_589_nm_per_μm": 0, "efficiency_of_an_ideal_solar_cell_0.5_μm_thick_by_direct_absorption_percent": 0.0}, "structure": {"cell": {"a": 5.791, "b": 5.804, "c": 9.999, "beta": 125.03}, "sites": [["Sr", "4e", 0.2414, 0.0278, 0.7484], ["Ga", "2a", 0, 0, 0], ["Pa", "2d", 0.5, 0, 0.5], ["O", "4e", 0.1713, 0.227, 0.4639], ["O", "4e", 0.2346, 0.7094, 0.4634], ["O", "4e", 0.3091, 0.0141, 0.2401]], "relaxed_in": "r²SCAN", "starting_structure": "a calculated one from the Alexandria database"}, "ground_state": {"method": "r²SCAN", "program": "dft", "energy_above_hull_meV_per_atom": 35, "magnetic_order": "none"}, "notes_on_the_results": {"notes": ["Every transition is moved up by 1.58 eV, which makes the least direct gap 5.20 eV, as in HSE06. That is also its band gap.", "The transition across r²SCAN's least direct gap, at the zone-boundary point k = (0.5, 0, 0), is forbidden or nearly so: its Kane energy 2|p|²/m is under 0.01 eV. The first transition at that point whose mean Kane energy is 1 eV or more lies 2.98 eV higher.", "Direct absorption that is under 1 per μm, but can still matter in a thick piece, begins at the least direct gap of 5.20 eV.", "Some polarisation reaches 1 per μm at 5.79 eV, and at 6.02 eV all of them do, a spread of 0.23 eV. The first polarisation lies at 7° from a and the last at 4° from c, 66° apart. In between, the strongest absorption falls back to 1.0 per μm, at 5.90 eV.", "Up to 12 eV, the mean ε₂, smoothed by 0.1 eV, has peaks of 4.7 at 8.3 eV and 7.0 at 9.9 eV.", "Spin–orbit coupling, which is left out, narrows the least direct gap by 0.24 eV, and may move the onsets by as much."]}, "run_times": {"this_property": ["HSE06 single point with band energies (20 atoms, 24 k-points, bands at 6 k-points): 2.2 min on 16 vCPUs (Intel Xeon).", "r²SCAN single point with independent-particle optics (20 atoms, 75 k-points, 186 bands, k·p interpolation between the k-points): 3.5 min on 4 vCPUs (Intel Xeon).", "r²SCAN single point with independent-particle optics (20 atoms, 75 k-points, 1 k-point for the optics, 79 empty bands): 79 s on 4 vCPUs (Intel Xeon).", "Together these used 54 vCPU-minutes."]}}